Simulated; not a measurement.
{"formula": "ZrFeSi2", "space_group": "Pnma", "property": "orbital make-up of the electronic states", "method": {"name": "r²SCAN, with Löwdin's projections of the states", "program": "our DFT code", "known_error": "In our tests on 61 crystals, our DFT code and VASP agreed within 0.05 eV on a centre and 1 point on a share nine times in ten, but another choice of orbitals often changes a share by 10 to 60% of itself, and typically moves a centre by 0.1 eV, or by 0.3 for an early metal's d and 0.7 for a metal's p."}, "notes": ["Our DFT code projects the states on free atoms' orbitals, made orthogonal by Löwdin's method, and our own script averages over energy, so counts and shares are approximate.", "A shell's centre is the mean energy of the middle 80% of its filled states, over all its element's atoms, and its marks are the means around their 10% and 90% points. Its count includes its share of the bonds, so a formally empty shell has one too.", "Energies are from the Fermi level, and states are counted down to −12 eV, or −17 for Zr 4d and Si 3p. A shell may have gaps between its marks, so its centre is a mean and needn't be a level. Weight in a distant band can pull a mark far out, and the centre too.", "Densities of states are of both spins, and are converged to about 5%, except beside narrow peaks and in dips. Those at the Fermi level are averaged over about 0.1 eV, so beside a steep edge they take in its tail.", "The rest of the states lies in shells that aren't named, such as most elements' outer s, or in no orbital, as between the atoms. Most metals' empty p shells aren't projected on, so their neighbours' counts and shares take in part of that weight.", "The remaining notes are on the crystal's structure and ground state.", "r²SCAN puts the magnetic metals Cr, Fe and Co too low in energy beside many of their compounds, so one that has been made can seem unstable, most of all where that element is among its competing phases."], "caution": "The crystal's structure or ground state is in some doubt; see the notes after the results.", "structure": {"cell": {"a": 6.172, "b": 3.916, "c": 9.396}, "sites": [["Zr", "4c", 0.228, 0.25, 0.1789], ["Fe", "4c", 0.0864, 0.25, 0.9032], ["Si", "4c", 0.2602, 0.25, 0.4691], ["Si", "4c", 0.453, 0.25, 0.8411]], "relaxed_in": "r²SCAN", "starting_structure": "a calculated one from the Alexandria database"}, "values": {"filled_shells": {"Zr 4d": {"electrons_per_atom": 3.3, "centre_eV": -2.9, "lower_mark_eV": -7.5, "upper_mark_eV": -0.6}, "Fe 3d": {"electrons_per_atom": 7.1, "centre_eV": -1.82, "lower_mark_eV": -4.1, "upper_mark_eV": -0.7}, "Si 3p": {"electrons_per_atom": 2.8, "centre_eV": -4.06, "lower_mark_eV": -7.9, "upper_mark_eV": -1.5}}, "states_at_the_fermi_level_per_eV_per_atom": 0.21, "mean_states_per_eV_per_atom_in_ranges_from_the_fermi_level": {"−1.5 to 0 eV": 0.85, "−0.3 to 0 eV": 0.29, "0 to 0.3 eV": 0.19, "0 to 1.5 eV": 0.49}, "shares_at_the_fermi_level_percent": {"Fe 3d": 42, "Zr 4d": 37, "Si 3p": 12, "the rest": 10}, "states_at_the_fermi_level_per_eV_per_atom_of_its_element": {"Zr 4d": 0.3, "Fe 3d": 0.35, "Si 3p": 0.048}}, "ground_state": {"method": "r²SCAN", "program": "our DFT code", "energy_above_hull_meV_per_atom": 85, "magnetic_order": "none"}, "notes_on_the_results": {"notes": ["Within 1.5 eV of the Fermi level the density of states, per eV and atom and averaged over about 0.1 eV, is highest (1.39) at the lower end of that range. Within 1.5 eV of the Fermi level it is lowest (0.19) at +0.15 eV.", "The remaining notes are on the crystal's structure and ground state.", "Another structure of this formula, one from the Materials Project in space group Cmce, lies 53 meV per atom below the crystal."]}, "run_times": {"this_property": ["Our DFT code, r²SCAN single point with density of states (16 atoms, 216 k-points, 1,309-point k-mesh for the density of states): 40 s on 16 vCPUs (Intel Xeon)."]}}